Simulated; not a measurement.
{"formula": "BaMgIn2Ga2", "space_group": "P-3m1", "property": "plasma frequency and Fermi velocity", "method": {"name": "r²SCAN", "program": "The DFT code and BoltzTraP2 26.3.1", "known_error": "In our tests on 28 metals, its plasma frequencies missed the measured ones by 13% in the median and were mostly too high, most of all in the magnets Fe and FeSn, at 1.7 and 2.6 times the measured."}, "notes": ["BoltzTraP2 interpolated the bands from 419 irreducible k-points. The sums over the Fermi surface are at 300 K, without spin–orbit coupling. The plasma frequency is Drude's, unscreened. All electrons are taken to have one mean free path λ, which isn't calculated. Correlations that make electrons heavier are left out."], "values": {"plasma_frequency_eV": 5.52, "rms_fermi_velocity_1e5_m_per_s": 7.89, "resistivity_times_mean_free_path_1e-16_ohm_m2": 14.1, "lowest_plasma_frequency_eV": 3.41, "highest_plasma_frequency_eV": 6.31, "resistivity_times_mean_free_path_along_best_axis_1e-16_ohm_m2": 11.4, "resistivity_times_mean_free_path_along_worst_axis_1e-16_ohm_m2": 27.1}, "structure": {"cell": {"a": 4.843, "c": 7.726}, "sites": [["Ba", "1a", 0, 0, 0], ["Mg", "1b", 0, 0, 0.5], ["In", "2d", "1/3", "2/3", 0.3118], ["Ga", "2d", "1/3", "2/3", 0.6971]], "relaxed_in": "r²SCAN", "starting_structure": "a calculated one from the Alexandria database"}, "ground_state": {"method": "r²SCAN", "program": "dft", "energy_above_hull_meV_per_atom": 96, "magnetic_order": "none"}, "notes_on_the_results": {"notes": ["The plasma frequency is 6.31 eV in the ab plane and 3.41 along c, with a root mean square of 5.52. On their own k-mesh, these sums have 0.49 states per eV and atom at the Fermi level.", "The resistivity times λ is 11.4 × 10⁻¹⁶ Ω m² in the ab plane and 27.1 along c, with a harmonic mean of 14.1."]}, "run_times": {"this_property": ["r²SCAN single point with band energies, 2 runs (6 atoms, 320 k-points): 13 s (bands at 173 k-points) and 16 s (bands at 69 k-points) on 4 vCPUs (AMD EPYC).", "r²SCAN single point with band energies, 3 runs (6 atoms, 320 k-points): from 8 s (bands at 320 k-points) to 9 s (bands at 419 k-points) on 16 vCPUs (AMD EPYC), summing to 25 s.", "BoltzTraP2, band interpolation and Boltzmann transport, 3 runs (6 atoms, 5 bands): from 9 s (69 irreducible k-points) to 13 s (173 irreducible k-points) on 4 vCPUs (AMD EPYC), summing to 32 s.", "Together these used 11 vCPU-minutes."]}}